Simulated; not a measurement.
{"material": "amorphous Al₀.₆Nb₀.₄O₁.₉ on GaAs", "family": "amorphous insulators on silicon, germanium and other cubic channels", "design": {"channel": "GaAs", "host": "Al", "guest": "Nb", "share": 0.4, "nitrogen": 0}, "what": "one periodic stack of amorphous Al₀.₆Nb₀.₄O₁.₉ and GaAs(001), with two interfaces", "formula": "Al29Ga48Nb19As40O103", "method": "A stack is periodic, with two abrupt interfaces on GaAs(001), and has no native oxide, interlayer, hydrogen or fixed charge. Both of the channel's faces end in Ga. The insulator has just enough extra anions to take the electrons of the faces' cut bonds. The insulator was melted and quenched between the faces by the learned potential PET-MAD, with every mass set to 25 u, under restraints that keep the channel whole, its back bonds free of anions, the anions apart and the film unpolarised. Then r²SCAN relaxed it for up to about eight steps at one k-point, with the channel's inner planes held, and lined up the two sides by the potentials at their atoms. The insulator's edges are medians over 6 cells of the glass alone, which PET-MAD quenched and r²SCAN relaxed. They are from PBE0 with 1/ε∞ of exact exchange, in one snapshot of PET-MAD's zero-point and 300 K vibrations. The channel's edges are HSE06's at r²SCAN's lattice, with the valence edge raised as spin–orbit coupling raises r²SCAN's. The code is our DFT code, but for the channel's lattice and spin–orbit shift and the glass's ε∞, which are VASP's.", "check_against_measurements": {"summary": "This method failed its check, against internal photoemission from one group on 12 channels and photoemission from seven groups on silicon. Between channels, a change in the insulator's conduction edge over the channel's valence edge was 0.68 eV off (root mean square), where 0.5 was allowed and predicting no change gives 0.70. A change of insulator was 0.69 eV off for electrons, against 0.64, and 0.87 for holes, against 0.92. Without silica, both were about twice as far off as predicting no change. Against internal photoemission, the conduction edges of insulators other than silica lay 0.5 eV too low on silicon, on average, and 0.5 eV too high on germanium. Barriers for holes were 0.7 eV too high on average, and Al₂O₃'s and HfO₂'s on silicon 0.9 to 2.3 eV too high. Nine of the alloy channels weren't compared, SiGe among them. The channel's gap, which the barrier for electrons subtracts, is unchecked, as are the density, the permittivity and the bonds.", "properties": {}}, "caveats": ["The potential feels no long-range field, and it sets where the ions near the interface end up, and so the interface's dipole. Melting eight pairs again in r²SCAN moved their mean barriers by up to 0.7 eV, and the standard errors leave that out.", "A stack has a gap if r²SCAN gives it over 0.3 eV at its one k-point. The others are averaged in, and the mean is unsound if they are the majority.", "By our own rule, a cell is partly crystallised if its cations' strongest Bragg peak is over half a perfect crystal's. Glassy ones have 0.15 to 0.4 of it, and some lie between.", "The hybrid's gaps of these glasses can miss those of real films by about 2 eV either way. Silica's is 9.9 eV against a measured 8.9 (Afanas'ev and Stesmans, 2000)."], "against_photoemission": "This very pair wasn't compared. In the check's Al₂O₃ on GaAs, the insulator's conduction edge over the channel's valence edge is 0.12 eV below one group's measured value, and the barrier for holes is 1.19 eV above what follows from that group's gap of the insulator. This design may miss by another amount.", "this_stack": {"electron_barrier_ev": 1.392, "hole_barrier_ev": 3.661, "r2scan_gap_at_one_k_point_ev": 1.301}, "mean_of_all_stacks": {"electron_barrier_ev": 1.296, "hole_barrier_ev": 3.758, "percent_with_a_gap": 100.0}, "partly_crystallised": false, "strongest_bragg_peak_of_the_cations": 0.207, "mean_atom_of_the_channel_faces": {"bonds_to_insulator_anions": 2.125, "bonds_to_insulator_cations": 0.062, "bonds_along_the_face": 0.0, "share_with_under_four_bonds": 0.0}, "largest_force_left_ev_angstrom": 0.728, "quench_ps": 14.1, "structure_from_learned_potential": {"lattice_angstrom": [[11.336, 0.0, 0.0], [0.0, 11.336, 0.0], [0.0, 0.0, 33.434]], "sites_fractional": [["Ga", 0.9669, 0.9956, 0.4149], ["Ga", 0.2872, 0.2357, 0.4286], ["Ga", 0.0354, 0.5199, 0.4128], ["Ga", 0.2126, 0.7471, 0.4237], ["Ga", 0.5397, 0.023, 0.4299], ["Ga", 0.7362, 0.2387, 0.424], ["Ga", 0.47, 0.4601, 0.434], ["Ga", 0.795, 0.763, 0.4251], ["As", 0.1429, 0.3598, 0.383], ["As", 0.393, 0.1151, 0.3815], ["As", 0.1206, 0.8861, 0.3789], ["As", 0.3693, 0.6227, 0.3901], ["As", 0.6205, 0.3819, 0.3855], ["As", 0.8654, 0.1369, 0.3762], ["As", 0.6316, 0.866, 0.3881], ["As", 0.883, 0.6263, 0.3764], ["Ga", 0.005, 0.2545, 0.3386], ["Ga", 0.2559, 0.0043, 0.3388], ["Ga", 0.0037, 0.7543, 0.3363], ["Ga", 0.2549, 0.5001, 0.3411], ["Ga", 0.5046, 0.2539, 0.3401], ["Ga", 0.7441, 0.9953, 0.3398], ["Ga", 0.4987, 0.7466, 0.344], ["Ga", 0.747, 0.4999, 0.3397], ["As", 0.125, 0.125, 0.2967], ["As", 0.375, 0.375, 0.2967], ["As", 0.125, 0.625, 0.2967], ["As", 0.375, 0.875, 0.2967], ["As", 0.625, 0.125, 0.2967], ["As", 0.875, 0.375, 0.2967], ["As", 0.625, 0.625, 0.2967], ["As", 0.875, 0.875, 0.2967], ["Ga", 0.0, 0.0, 0.2543], ["Ga", 0.25, 0.25, 0.2543], ["Ga", 0.0, 0.5, 0.2543], ["Ga", 0.25, 0.75, 0.2543], ["Ga", 0.5, 0.0, 0.2543], ["Ga", 0.75, 0.25, 0.2543], ["Ga", 0.5, 0.5, 0.2543], ["Ga", 0.75, 0.75, 0.2543], ["As", 0.125, 0.375, 0.2119], ["As", 0.375, 0.125, 0.2119], ["As", 0.125, 0.875, 0.2119], ["As", 0.375, 0.625, 0.2119], ["As", 0.625, 0.375, 0.2119], ["As", 0.875, 0.125, 0.2119], ["As", 0.625, 0.875, 0.2119], ["As", 0.875, 0.625, 0.2119], ["Ga", 0.0, 0.25, 0.1695], ["Ga", 0.25, 0.0, 0.1695], ["Ga", 0.0, 0.75, 0.1695], ["Ga", 0.25, 0.5, 0.1695], ["Ga", 0.5, 0.25, 0.1695], ["Ga", 0.75, 0.0, 0.1695], ["Ga", 0.5, 0.75, 0.1695], ["Ga", 0.75, 0.5, 0.1695], ["As", 0.125, 0.125, 0.1272], ["As", 0.375, 0.375, 0.1272], ["As", 0.125, 0.625, 0.1272], ["As", 0.375, 0.875, 0.1272], ["As", 0.625, 0.125, 0.1272], ["As", 0.875, 0.375, 0.1272], ["As", 0.625, 0.625, 0.1272], ["As", 0.875, 0.875, 0.1272], ["Ga", 0.9975, 0.0008, 0.0843], ["Ga", 0.2537, 0.2494, 0.0862], ["Ga", 0.9909, 0.5078, 0.0868], ["Ga", 0.2487, 0.7544, 0.0839], ["Ga", 0.4929, 0.0041, 0.0852], ["Ga", 0.7485, 0.2573, 0.0843], ["Ga", 0.4974, 0.5027, 0.083], ["Ga", 0.7375, 0.764, 0.0863], ["As", 0.1206, 0.377, 0.0498], ["As", 0.3829, 0.1359, 0.0418], ["As", 0.125, 0.8806, 0.0396], ["As", 0.3721, 0.6333, 0.0402], ["As", 0.6345, 0.3903, 0.0403], ["As", 0.8731, 0.1301, 0.0426], ["As", 0.6104, 0.8828, 0.0412], ["As", 0.8663, 0.6435, 0.0477], ["Ga", 0.0189, 0.2429, 0.0056], ["Ga", 0.2339, 0.0332, 0.0034], ["Ga", 0.9998, 0.7423, 0.0026], ["Ga", 0.2326, 0.5043, 0.0069], ["Ga", 0.5198, 0.2602, 0.9987], ["Ga", 0.7174, 0.0344, 0.0049], ["Ga", 0.5127, 0.7375, 0.9955], ["Ga", 0.7345, 0.5498, 0.0005], ["O", 0.3678, 0.3506, 0.4531], ["O", 0.6012, 0.7029, 0.7969], ["O", 0.8178, 0.6678, 0.4692], ["Al", 0.5421, 0.2188, 0.681], ["Nb", 0.9599, 0.6218, 0.4925], ["O", 0.276, 0.0198, 0.9489], ["Nb", 0.2317, 0.632, 0.8124], ["O", 0.1829, 0.6239, 0.7556], ["O", 0.0925, 0.6512, 0.4443], ["O", 0.5883, 0.9668, 0.8364], ["Al", 0.2315, 0.9149, 0.8491], ["Nb", 0.2101, 0.5683, 0.705], ["Al", 0.7849, 0.228, 0.8477], ["O", 0.5539, 0.2849, 0.7299], ["O", 0.2388, 0.9636, 0.6723], ["O", 0.4359, 0.7502, 0.6237], ["Al", 0.9233, 0.8135, 0.7149], ["O", 0.4596, 0.9947, 0.4778], ["O", 0.7101, 0.7879, 0.8935], ["O", 0.0782, 0.6001, 0.9904], ["O", 0.8254, 0.1717, 0.7412], ["O", 0.202, 0.8146, 0.5545], ["O", 0.0788, 0.1209, 0.8949], ["O", 0.2196, 0.0718, 0.6026], ["Nb", 0.3578, 0.3815, 0.9386], ["O", 0.8829, 0.2521, 0.547], ["O", 0.5912, 0.5428, 0.6527], ["O", 0.2366, 0.9729, 0.758], ["O", 0.6499, 0.1118, 0.6775], ["O", 0.0473, 0.6135, 0.6063], ["O", 0.708, 0.186, 0.8896], ["O", 0.6359, 0.1503, 0.9784], ["O", 0.0175, 0.4989, 0.6936], ["O", 0.3147, 0.0064, 0.534], ["O", 0.2109, 0.7977, 0.8119], ["O", 0.2704, 0.2615, 0.9168], ["Al", 0.1845, 0.9666, 0.5662], ["O", 0.2316, 0.4058, 0.712], ["Al", 0.5561, 0.7837, 0.5907], ["O", 0.9458, 0.7766, 0.9513], ["O", 0.6563, 0.7626, 0.6302], ["O", 0.8242, 0.9256, 0.7026], ["O", 0.4604, 0.1328, 0.7846], ["O", 0.7487, 0.0906, 0.6004], ["O", 0.4545, 0.4276, 0.5681], ["O", 0.7694, 0.9553, 0.9606], ["O", 0.5128, 0.0282, 0.9192], ["Al", 0.5981, 0.1538, 0.9245], ["Nb", 0.738, 0.0509, 0.7176], ["O", 0.0713, 0.2764, 0.4984], ["Al", 0.528, 0.5471, 0.796], ["O", 0.6614, 0.4713, 0.8166], ["O", 0.2772, 0.2267, 0.7643], ["O", 0.5387, 0.9215, 0.5681], ["O", 0.9941, 0.8099, 0.7675], ["Nb", 0.6682, 0.3791, 0.7719], ["Al", 0.5971, 0.0839, 0.8007], ["O", 0.6135, 0.1383, 0.5255], ["Al", 0.1414, 0.846, 0.6593], ["O", 0.2334, 0.1088, 0.4649], ["O", 0.5746, 0.754, 0.7095], ["O", 0.252, 0.8279, 0.473], ["Al", 0.6571, 0.6838, 0.7462], ["Al", 0.3069, 0.9761, 0.482], ["O", 0.9094, 0.7317, 0.6698], ["O", 0.0551, 0.8916, 0.7006], ["Al", 0.9938, 0.0545, 0.8601], ["Al", 0.148, 0.0124, 0.7143], ["O", 0.8075, 0.7154, 0.7451], ["O", 0.417, 0.533, 0.9179], ["O", 0.0809, 0.9507, 0.835], ["Nb", 0.7679, 0.1267, 0.5509], ["O", 0.1069, 0.6318, 0.5271], ["Al", 0.8024, 0.721, 0.6297], ["Al", 0.1008, 0.1268, 0.4935], ["O", 0.6517, 0.0006, 0.7611], ["O", 0.3845, 0.6039, 0.8038], ["O", 0.1218, 0.4939, 0.8201], ["O", 0.2058, 0.4666, 0.9525], ["O", 0.0095, 0.5305, 0.8954], ["Al", 0.9197, 0.387, 0.714], ["O", 0.1278, 0.1452, 0.9818], ["O", 0.9727, 0.7917, 0.5152], ["Nb", 0.0102, 0.492, 0.9509], ["Al", 0.3128, 0.0812, 0.7866], ["O", 0.3736, 0.3769, 0.9939], ["O", 0.45, 0.1662, 0.5814], ["O", 0.4744, 0.3965, 0.7905], ["Nb", 0.0357, 0.7437, 0.5739], ["Nb", 0.4826, 0.0536, 0.5434], ["O", 0.8269, 0.5629, 0.6351], ["O", 0.9765, 0.4727, 0.4612], ["Al", 0.43, 0.2753, 0.7641], ["O", 0.651, 0.1227, 0.4445], ["O", 0.3655, 0.6101, 0.6928], ["Nb", 0.642, 0.8157, 0.8409], ["O", 0.8557, 0.5244, 0.963], ["Al", 0.2292, 0.7229, 0.5143], ["O", 0.9107, 0.1438, 0.8247], ["Al", 0.4459, 0.3115, 0.6028], ["Nb", 0.9245, 0.3509, 0.5039], ["Nb", 0.508, 0.6744, 0.6663], ["O", 0.7235, 0.3786, 0.5878], ["O", 0.878, 0.7696, 0.5874], ["O", 0.8281, 0.9957, 0.5257], ["O", 0.9943, 0.0577, 0.4646], ["O", 0.8219, 0.3504, 0.6741], ["Nb", 0.9713, 0.4893, 0.8433], ["O", 0.5043, 0.2831, 0.9398], ["O", 0.0407, 0.0504, 0.7584], ["Al", 0.1684, 0.2782, 0.7306], ["O", 0.5414, 0.5085, 0.4815], ["Al", 0.0994, 0.9164, 0.7831], ["O", 0.5705, 0.6687, 0.5556], ["O", 0.9963, 0.3342, 0.9602], ["O", 0.309, 0.2905, 0.6286], ["O", 0.8178, 0.4149, 0.7539], ["Al", 0.8768, 0.7409, 0.791], ["O", 0.0891, 0.869, 0.6106], ["O", 0.9024, 0.5082, 0.5288], ["O", 0.8143, 0.2981, 0.4684], ["O", 0.6042, 0.5355, 0.7469], ["O", 0.9025, 0.6184, 0.8211], ["O", 0.3013, 0.0401, 0.8353], ["O", 0.8861, 0.8835, 0.4455], ["O", 0.7899, 0.8338, 0.8198], ["O", 0.8957, 0.9632, 0.887], ["Al", 0.9417, 0.9369, 0.4972], ["O", 0.1423, 0.6867, 0.6708], ["O", 0.02, 0.296, 0.7467], ["O", 0.2517, 0.6397, 0.8708], ["O", 0.3496, 0.6294, 0.5175], ["Al", 0.1811, 0.1408, 0.9305], ["O", 0.4121, 0.1366, 0.6786], ["O", 0.6269, 0.6427, 0.9768], ["Al", 0.3935, 0.9417, 0.9264], ["Nb", 0.386, 0.6893, 0.9002], ["O", 0.556, 0.3193, 0.6417], ["O", 0.6797, 0.2215, 0.8067], ["Nb", 0.2727, 0.1412, 0.649], ["O", 0.4255, 0.7918, 0.9492], ["O", 0.0793, 0.016, 0.5302], ["Al", 0.95, 0.1669, 0.7714], ["Nb", 0.484, 0.5502, 0.5315], ["O", 0.5055, 0.7177, 0.867], ["O", 0.3102, 0.8578, 0.8901], ["Nb", 0.8325, 0.8627, 0.9227], ["Al", 0.9805, 0.598, 0.6543], ["O", 0.1577, 0.1642, 0.6941], ["Nb", 0.7176, 0.4242, 0.6369], ["O", 0.8735, 0.3601, 0.8465]]}, "structure_after_r2scan": {"lattice_angstrom": [[11.336, 0.0, 0.0], [0.0, 11.336, 0.0], [0.0, 0.0, 33.434]], "sites_fractional": [["Ga", 0.9678, 0.9867, 0.4144], ["Ga", 0.2847, 0.2287, 0.4289], ["Ga", 0.0496, 0.5215, 0.4179], ["Ga", 0.2268, 0.7471, 0.4182], ["Ga", 0.5381, 0.0198, 0.429], ["Ga", 0.7357, 0.2351, 0.4217], ["Ga", 0.4707, 0.4523, 0.431], ["Ga", 0.7899, 0.7591, 0.4247], ["As", 0.1415, 0.3572, 0.3844], ["As", 0.3913, 0.1112, 0.381], ["As", 0.1215, 0.8836, 0.3772], ["As", 0.3759, 0.6181, 0.3874], ["As", 0.6232, 0.3807, 0.3837], ["As", 0.8672, 0.1308, 0.3761], ["As", 0.631, 0.8651, 0.3873], ["As", 0.8906, 0.6223, 0.3793], ["Ga", 0.0037, 0.2542, 0.3391], ["Ga", 0.2555, 0.004, 0.3381], ["Ga", 0.0014, 0.751, 0.3365], ["Ga", 0.2524, 0.497, 0.3411], ["Ga", 0.5038, 0.2521, 0.3401], ["Ga", 0.7435, 0.9939, 0.3394], ["Ga", 0.4996, 0.7465, 0.3426], ["Ga", 0.7515, 0.5013, 0.34], ["As", 0.125, 0.125, 0.2967], ["As", 0.375, 0.375, 0.2967], ["As", 0.125, 0.625, 0.2967], ["As", 0.375, 0.875, 0.2967], ["As", 0.625, 0.125, 0.2967], ["As", 0.875, 0.375, 0.2967], ["As", 0.625, 0.625, 0.2967], ["As", 0.875, 0.875, 0.2967], ["Ga", 0.0, 0.0, 0.2543], ["Ga", 0.25, 0.25, 0.2543], ["Ga", 0.0, 0.5, 0.2543], ["Ga", 0.25, 0.75, 0.2543], ["Ga", 0.5, 0.0, 0.2543], ["Ga", 0.75, 0.25, 0.2543], ["Ga", 0.5, 0.5, 0.2543], ["Ga", 0.75, 0.75, 0.2543], ["As", 0.125, 0.375, 0.2119], ["As", 0.375, 0.125, 0.2119], ["As", 0.125, 0.875, 0.2119], ["As", 0.375, 0.625, 0.2119], ["As", 0.625, 0.375, 0.2119], ["As", 0.875, 0.125, 0.2119], ["As", 0.625, 0.875, 0.2119], ["As", 0.875, 0.625, 0.2119], ["Ga", 0.0, 0.25, 0.1695], ["Ga", 0.25, 0.0, 0.1695], ["Ga", 0.0, 0.75, 0.1695], ["Ga", 0.25, 0.5, 0.1695], ["Ga", 0.5, 0.25, 0.1695], ["Ga", 0.75, 0.0, 0.1695], ["Ga", 0.5, 0.75, 0.1695], ["Ga", 0.75, 0.5, 0.1695], ["As", 0.125, 0.125, 0.1272], ["As", 0.375, 0.375, 0.1272], ["As", 0.125, 0.625, 0.1272], ["As", 0.375, 0.875, 0.1272], ["As", 0.625, 0.125, 0.1272], ["As", 0.875, 0.375, 0.1272], ["As", 0.625, 0.625, 0.1272], ["As", 0.875, 0.875, 0.1272], ["Ga", 0.9978, 0.9998, 0.0839], ["Ga", 0.254, 0.2485, 0.0857], ["Ga", 0.9931, 0.505, 0.0865], ["Ga", 0.2494, 0.7527, 0.0834], ["Ga", 0.4938, 0.0025, 0.085], ["Ga", 0.7499, 0.2547, 0.0837], ["Ga", 0.4986, 0.5003, 0.0826], ["Ga", 0.7395, 0.7617, 0.0862], ["As", 0.1196, 0.3736, 0.048], ["As", 0.3817, 0.1321, 0.0407], ["As", 0.123, 0.8764, 0.0387], ["As", 0.3712, 0.6284, 0.0389], ["As", 0.633, 0.3847, 0.039], ["As", 0.872, 0.1255, 0.0407], ["As", 0.6099, 0.8772, 0.041], ["As", 0.8674, 0.639, 0.0476], ["Ga", 0.0192, 0.2376, 0.0037], ["Ga", 0.2332, 0.0273, 0.0023], ["Ga", 0.9993, 0.735, 0.0012], ["Ga", 0.2333, 0.4975, 0.0045], ["Ga", 0.5181, 0.2523, 0.997], ["Ga", 0.7163, 0.0258, 0.0031], ["Ga", 0.514, 0.7314, 0.9948], ["Ga", 0.735, 0.5439, 0.0009], ["O", 0.3635, 0.349, 0.4505], ["O", 0.6026, 0.6801, 0.794], ["O", 0.7899, 0.6612, 0.4693], ["Al", 0.5336, 0.1947, 0.6783], ["Nb", 0.9209, 0.6108, 0.4972], ["O", 0.2744, 0.009, 0.9477], ["Nb", 0.2307, 0.613, 0.812], ["O", 0.187, 0.5983, 0.755], ["O", 0.1265, 0.647, 0.4469], ["O", 0.5893, 0.9471, 0.8339], ["Al", 0.2246, 0.8973, 0.8473], ["Nb", 0.2145, 0.5485, 0.7034], ["Al", 0.7817, 0.2101, 0.8456], ["O", 0.548, 0.2622, 0.7272], ["O", 0.2358, 0.9434, 0.6708], ["O", 0.4321, 0.7211, 0.6234], ["Al", 0.9187, 0.7864, 0.7089], ["O", 0.4646, 0.9852, 0.4779], ["O", 0.7164, 0.7663, 0.8885], ["O", 0.0846, 0.5993, 0.9867], ["O", 0.8214, 0.142, 0.7377], ["O", 0.1908, 0.7816, 0.5444], ["O", 0.0817, 0.0987, 0.8922], ["O", 0.2168, 0.0396, 0.6], ["Nb", 0.355, 0.3705, 0.9367], ["O", 0.8957, 0.2317, 0.5436], ["O", 0.5961, 0.5105, 0.6509], ["O", 0.2292, 0.9509, 0.7542], ["O", 0.6428, 0.0889, 0.6745], ["O", 0.0588, 0.5809, 0.6091], ["O", 0.7044, 0.1737, 0.8879], ["O", 0.6333, 0.1408, 0.9767], ["O", 0.0068, 0.4719, 0.6921], ["O", 0.3191, 0.9756, 0.5337], ["O", 0.2066, 0.7789, 0.8097], ["O", 0.2673, 0.2505, 0.9148], ["Al", 0.1857, 0.9325, 0.5622], ["O", 0.2243, 0.383, 0.707], ["Al", 0.5455, 0.7568, 0.5883], ["O", 0.9435, 0.7721, 0.9501], ["O", 0.6542, 0.7254, 0.6242], ["O", 0.8116, 0.8943, 0.6991], ["O", 0.454, 0.1127, 0.7821], ["O", 0.7735, 0.0595, 0.6025], ["O", 0.4416, 0.4049, 0.564], ["O", 0.7535, 0.9373, 0.9585], ["O", 0.5076, 0.0195, 0.9162], ["Al", 0.5945, 0.143, 0.9232], ["Nb", 0.7309, 0.0238, 0.7141], ["O", 0.0751, 0.2683, 0.4935], ["Al", 0.5245, 0.5267, 0.7934], ["O", 0.6531, 0.4476, 0.8145], ["O", 0.2707, 0.2047, 0.7597], ["O", 0.5401, 0.8988, 0.569], ["O", 0.9945, 0.786, 0.7618], ["Nb", 0.6597, 0.3551, 0.7697], ["Al", 0.5915, 0.063, 0.7977], ["O", 0.6223, 0.1126, 0.5277], ["Al", 0.1442, 0.8246, 0.6566], ["O", 0.2402, 0.099, 0.4657], ["O", 0.5776, 0.7282, 0.7055], ["O", 0.2589, 0.8198, 0.4681], ["Al", 0.6572, 0.6588, 0.7432], ["Al", 0.3111, 0.9623, 0.4815], ["O", 0.9032, 0.696, 0.665], ["O", 0.043, 0.8742, 0.6933], ["Al", 0.9906, 0.036, 0.8582], ["Al", 0.137, 0.9913, 0.7109], ["O", 0.808, 0.6867, 0.7407], ["O", 0.4175, 0.5243, 0.9168], ["O", 0.0728, 0.9285, 0.8326], ["Nb", 0.7765, 0.112, 0.5542], ["O", 0.0848, 0.5991, 0.5262], ["Al", 0.8001, 0.6842, 0.6232], ["Al", 0.1042, 0.1167, 0.4928], ["O", 0.6403, 0.9793, 0.7574], ["O", 0.3838, 0.5862, 0.8027], ["O", 0.1202, 0.4767, 0.8208], ["O", 0.2026, 0.4553, 0.9502], ["O", 0.9998, 0.5226, 0.8943], ["Al", 0.9129, 0.3616, 0.7132], ["O", 0.1271, 0.138, 0.9799], ["O", 0.9731, 0.7757, 0.5117], ["Nb", 0.0113, 0.4859, 0.9502], ["Al", 0.3062, 0.0595, 0.7824], ["O", 0.37, 0.3704, 0.9917], ["O", 0.4446, 0.1437, 0.5788], ["O", 0.468, 0.3758, 0.7867], ["Nb", 0.0462, 0.7035, 0.5726], ["Nb", 0.4879, 0.0297, 0.5423], ["O", 0.8221, 0.5239, 0.6275], ["O", 0.9752, 0.4789, 0.4642], ["Al", 0.4227, 0.2539, 0.7608], ["O", 0.6316, 0.1374, 0.4425], ["O", 0.3725, 0.5777, 0.6923], ["Nb", 0.6452, 0.796, 0.8374], ["O", 0.8597, 0.5215, 0.9646], ["Al", 0.1976, 0.6907, 0.5009], ["O", 0.9067, 0.1244, 0.8224], ["Al", 0.4349, 0.289, 0.5991], ["Nb", 0.9263, 0.3378, 0.5021], ["Nb", 0.5119, 0.6424, 0.6639], ["O", 0.7236, 0.3089, 0.5882], ["O", 0.8831, 0.7241, 0.5814], ["O", 0.8365, 0.9879, 0.525], ["O", 0.9992, 0.0483, 0.4632], ["O", 0.8155, 0.3217, 0.6731], ["Nb", 0.9678, 0.4732, 0.8426], ["O", 0.5009, 0.2724, 0.9382], ["O", 0.0334, 0.0251, 0.7556], ["Al", 0.1608, 0.2563, 0.7261], ["O", 0.5376, 0.4955, 0.4797], ["Al", 0.0956, 0.8926, 0.7806], ["O", 0.5389, 0.6483, 0.5512], ["O", 0.9928, 0.3272, 0.958], ["O", 0.2976, 0.2653, 0.624], ["O", 0.81, 0.3878, 0.7522], ["Al", 0.8773, 0.719, 0.786], ["O", 0.1036, 0.8357, 0.6062], ["O", 0.8704, 0.4877, 0.5296], ["O", 0.8201, 0.291, 0.4651], ["O", 0.6, 0.5126, 0.7442], ["O", 0.9008, 0.5986, 0.8176], ["O", 0.2914, 0.0215, 0.831], ["O", 0.8868, 0.875, 0.4446], ["O", 0.7897, 0.8158, 0.8133], ["O", 0.8883, 0.9519, 0.8855], ["Al", 0.9503, 0.9267, 0.4971], ["O", 0.1562, 0.673, 0.6724], ["O", 0.0139, 0.271, 0.7444], ["O", 0.2532, 0.6267, 0.8695], ["O", 0.3198, 0.5946, 0.5076], ["Al", 0.1797, 0.1287, 0.9287], ["O", 0.4023, 0.117, 0.6763], ["O", 0.6292, 0.6377, 0.976], ["Al", 0.3904, 0.9311, 0.9244], ["Nb", 0.3881, 0.6785, 0.8993], ["O", 0.5445, 0.2954, 0.6388], ["O", 0.6763, 0.1991, 0.8042], ["Nb", 0.2641, 0.1163, 0.6452], ["O", 0.4277, 0.7836, 0.947], ["O", 0.0838, 0.9982, 0.5276], ["Al", 0.9442, 0.1422, 0.7689], ["Nb", 0.4568, 0.5287, 0.5262], ["O", 0.5037, 0.7058, 0.8642], ["O", 0.3065, 0.8458, 0.8884], ["Nb", 0.827, 0.8497, 0.9213], ["Al", 0.9669, 0.5575, 0.6509], ["O", 0.1464, 0.142, 0.69], ["Nb", 0.7142, 0.3831, 0.6339], ["O", 0.8721, 0.3426, 0.8444]]}, "definitions": "The barrier for holes is the channel's valence edge less the insulator's, and that for electrons is the insulator's conduction edge less the channel's. By our own rule, the glass's valence edge passes over one filled level for every 20 anions, which in oxides usually puts it 0.2 to 0.7 eV under the highest, and with nitrogen can put it further. Its conduction edge passes over up to as many empty levels that are spread over fewer than ten atoms.", "run_times": ["r²SCAN and HSE06 on the channel's crystal in our DFT code (8 atoms): 46 s on 16 vCPUs (Intel Xeon).", "melt, quench and vibrations of the glass with PET-MAD, 6 runs (110 atoms): 2,192 to 2,591 s each on 4 vCPUs (AMD EPYC).", "r²SCAN relaxation of the glass in our DFT code, 6 runs (110 atoms): 240 to 604 s each on 16 vCPUs (AMD EPYC, Intel Xeon).", "levels of the glass in our DFT code, once with HSE06 and twice with dielectric-dependent PBE0, 6 runs (110 atoms): 267 to 481 s each on 16 vCPUs (AMD EPYC, Intel Xeon).", "melt and quench of the insulator on the channel with PET-MAD, 10 runs (239 atoms): 715 to 1,659 s each on 16 vCPUs (AMD EPYC, Intel Xeon).", "r²SCAN relaxation of the stack in our DFT code, 10 runs (239 atoms): 242 to 901 s each on 16 vCPUs (Intel Xeon)."]}